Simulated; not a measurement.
{"formula": "Y2Ni3Al", "space_group": "P6_3/mmc", "property": "electric field gradients and quadrupole couplings", "method": {"name": "r²SCAN", "program": "our DFT code", "known_error": "In our tests on 74 crystals, 83 quadrupole couplings of various elements lay typically 10% from the measured ones, and within 25% four times in five, though small ones can be far off."}, "notes": ["The gradients are for atoms at rest. Vzz is the tensor's principal value of largest size. A coupling is the size of eQVzz/h, for the isotope's tabulated quadrupole moment Q (Stone, IAEA, INDC(NDS)-0833, 2021).", "The gradient at Ni is less sure than the known error says. In our repeats of gradients over 0.3 × 10²¹ V/m² that passed our other checks, our DFT code's and VASP's sizes differed by over a quarter at 17 of 48 sites of Ni and 12 of 44 of Ir, against 4% of all others."], "caution": "Some of these results are doubtful; see the notes after them.", "structure": {"cell": {"a": 5.278, "c": 8.047}, "sites": [["Y", "4f", "1/3", "2/3", 0.0598], ["Ni", "6h", 0.8324, 0.6648, 0.25], ["Al", "2a", 0, 0, 0]], "relaxed_in": "r²SCAN", "starting_structure": "a calculated one from the Alexandria database"}, "values": {"sites": {"Y": {"Vzz_1e21_V_per_m2": 2.72, "asymmetry": 0.0}, "Ni": {"Vzz_1e21_V_per_m2": -0.91, "asymmetry": 0.06, "isotope": "61Ni", "quadrupole_coupling_size_MHz": 3.58, "highest_NQR_line_MHz": 1.79}, "Al": {"Vzz_1e21_V_per_m2": -0.52, "asymmetry": 0.0, "Vzz_axis": "along c", "isotope": "27Al", "quadrupole_coupling_size_MHz": 1.85, "highest_NQR_line_MHz": 0.554}}}, "ground_state": {"method": "r²SCAN", "program": "our DFT code", "energy_above_hull_meV_per_atom": 42, "magnetic_order": "none"}, "notes_on_the_results": {"notes": ["At Al, a coarser mesh of k-points changes the gradient by 16%.", "By Löwdin's projections, Al's p orbital along the axis of Vzz holds 0.92 electrons, and the two across it 0.89 each on average. These counts move charge from anions to cations, so they compare only between sites with like neighbours, and to about 0.03 electron. In our tests an imbalance of under 0.2 electron followed the gradient poorly.", "At Y and Ni, a coarser mesh of k-points may change the gradient by up to a quarter, or by 0.04 × 10²¹ V/m² where it is small."]}, "run_times": {"this_property": ["Our DFT code, r²SCAN single point with electric field gradients (12 atoms, 1,152 k-points): 10 s on 16 vCPUs (AMD EPYC).", "Our DFT code, r²SCAN single point with electric field gradients (12 atoms, 600 k-points): 18 s on 4 vCPUs (AMD EPYC).", "Our DFT code, r²SCAN single point (12 atoms, 600 k-points): 31 s on 4 vCPUs (AMD EPYC).", "Together these used 5.9 vCPU-minutes."]}}